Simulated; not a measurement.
{"formula": "Rb4Sc3UTe8", "space_group": "R-3m", "property": "relaxed structure and formation energy", "method": {"name": "r²SCAN+rVV10", "program": "dft", "known_error": "On compounds of Pa to Cm in our tests, with or without rVV10, it missed over 50 measured formation enthalpies by 0.07 to 0.08 eV per atom and 147 volumes by 2.2% on average. Its competing phases and elements may have used any of our builds. Put on one zero, their energies agreed within 0.13 meV per atom in nine of ten, but about one magnetic run in fifty ended in another state."}, "notes": ["A learned potential took the relaxation's first steps, and DFT finished it. No distortion of lower symmetry was looked for, except any that an order of spins or orbitals brings, so the crystal may be unstable against one.", "The values with spin–orbit coupling rest on a further run, with no atom moved and the spins started along c. All the others leave it out. With Pa to Cm we haven't tested the coupling's effect on the formation energy against measurement, and it can differ much between functionals and between programs.", "The hull is built from a list of measured and predicted phases of these elements, in the same method. Most of those were relaxed by a learned potential and then loosely by DFT, which in a few left the potential's cell as it was.", "In our tests the cohesive energies of 22 transition metals missed by 0.4 eV per atom on average, and a compound carries its elements' errors in proportion.", "In our tests the cohesive energies of Th to Cm missed by up to 1 eV per atom.", "A label such as Rb1 counts that element's sites, in the structure's order.", "The formation energy is relative to bcc Rb, hcp Sc (ferromagnetic in r²SCAN+rVV10, unlike the real metal; the moments lower that metal by about 40 meV per Sc atom), α-U and trigonal Te.", "Our list of phases has no other structure of this formula, so none was compared.", "A partly filled 5f shell has several states in r²SCAN, and a calculation can end in one that is up to 0.1 eV per atom above the lowest, with another gap and another ranking of the magnetic orders.", "The moments on uranium are the spins alone, without the orbital moment, which opposes the spin and is usually as large or larger. The real moments on uranium, and their order, may be quite different, or they may vanish.", "Uranium has no stable isotope, so this crystal is radioactive.", "With spin–orbit coupling a gap in r²SCAN+rVV10 is usually too narrow, so it needn't be nearer the real one than the gap without.", "r²SCAN+rVV10 can choose the wrong magnetic order, or give one to a crystal that really has none."], "caution": "Some of these results are doubtful; see the notes after them.", "values": {"formation_energy_eV_per_atom": -1.404, "energy_above_hull_meV_per_atom": 13, "cohesive_energy_eV_per_atom": 4.03, "band_gap_eV": 0.14, "density_g_per_cm3": 5.14, "volume_Å3_per_atom": 35.01, "magnetic_order": "ferromagnetic", "kind_of_order_is_decided_in_this_method": false, "net_moment_μB_per_formula_unit": 3.0, "formation_energy_with_spin_orbit_eV_per_atom": -1.39, "band_gap_with_spin_orbit_eV": 0.0, "dimensions_of_bonding": 3, "is_polar": false, "nearest_neighbours_Å": {"Sc–Te": 2.98, "U–Te": 3.13, "Rb–Te": 3.51}, "neighbours": {"Rb1": "6 Te at 3.51 Å", "Rb2": "6 Te at 3.64 Å [RbTe₆ octahedron, angles 74 to 106°]", "Sc": "6 Te (4 at 2.98 and 2 at 2.99 Å) [ScTe₆ octahedron, angles 85 to 95°]", "U": "6 Te at 3.13 Å [UTe₆ octahedron, angles 85 to 95°]", "Te1": "3 Sc at 2.99 Å and 3 Rb at 3.64 Å", "Te2": "2 Sc at 2.98 Å, 1 U at 3.13 Å and 3 Rb (1 at 3.51 and 2 at 3.64 Å)"}, "lowest_mixture_of_other_formulas": [{"formula": "RbScTe2", "space_group": "R-3m", "share_of_atoms": 0.75, "formation_energy_eV_per_atom": -1.474, "structure_is_by_analogy": true}, {"formula": "RbUTe2", "space_group": "R-3m", "share_of_atoms": 0.25, "formation_energy_eV_per_atom": -1.246, "structure_is_from": "Alexandria"}], "energy_above_that_mixture_meV_per_atom": 13}, "structure": {"cell": {"a": 8.769, "c": 25.236}, "sites": [["Rb", "3a", 0, 0, 0], ["Rb", "9e", 0.5, 0, 0], ["Sc", "9d", 0.5, 0, 0.5], ["U", "3b", 0, 0, 0.5], ["Te", "6c", 0, 0, 0.2299], ["Te", "18h", 0.1588, 0.8412, 0.101]], "relaxed_in": "r²SCAN+rVV10", "before_relaxation": {"source": "a calculated one from the Alexandria database", "space_group": "R-3m", "cell": {"a": 8.793, "c": 25.57}, "sites": [["Rb", "3a", 0, 0, 0], ["Rb", "9e", 0.5, 0, 0], ["Sc", "9d", 0.5, 0, 0.5], ["U", "3b", 0, 0, 0.5], ["Te", "6c", 0, 0, 0.2294], ["Te", "18h", 0.1606, 0.8394, 0.102]]}}, "notes_on_the_results": {"notes": ["Through its 6 Te, Sc shares edges with 4 Sc and 2 U. Through its 6 Te, U shares edges with 6 Sc. That count leaves out Rb.", "The magnetic order is undecided, since the lowest states are too close to rank with confidence.", "Whether the band gap is direct is left open, since the calculated cell is nearly 4 copies of a smaller one, whose bands it folds together.", "With spin–orbit coupling any gap is at most 0.02 eV.", "In r²SCAN+rVV10, a gap as narrow as this crystal's is often half the real one, or less."]}, "run_times": {"relaxation_and_ground_state": ["The learned potential PET-OMat, first guess at the structure, which DFT may not use (16 atoms): 8 s on 4 vCPUs (Intel Xeon).", "r²SCAN+rVV10 single point, 4 runs (16 atoms, spin-polarised): from 3.1 min (32 k-points, light settings) to 8.2 min (25 k-points) on 4 vCPUs (Intel Xeon), summing to 20 min.", "r²SCAN+rVV10 single point, 4 runs (spin-polarised): from 42 s (32 atoms, 18 k-points, light settings) to 99 s (16 atoms, 128 k-points) on 16 vCPUs, summing to 5.1 min.", "r²SCAN+rVV10 relaxation, 5 runs (spin-polarised): from 1.9 min (16 atoms, 50 k-points, 2 steps) to 6.9 min (16 atoms, 108 k-points, 6 steps) on 16 vCPUs (Intel Xeon), summing to 19 min.", "r²SCAN+rVV10 single point (16 atoms, 25 k-points, light settings): 10 s on 4 vCPUs (Intel Xeon).", "r²SCAN+rVV10 single point with band energies, 3 runs (16 atoms, spin-polarised): from 2.1 min (98 k-points, bands at 3 k-points) to 2.8 min (98 k-points, bands at 32 k-points) on 16 vCPUs (Intel Xeon), summing to 7.3 min.", "r²SCAN+rVV10+SOC single point with band energies (16 atoms, 25 k-points, bands at 11 k-points): 6.0 min on 16 vCPUs (Intel Xeon).", "Together these used 11 vCPU-hours."]}}